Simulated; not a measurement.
{"formula": "Fe4OF6", "space_group": "C2/c", "property": "orbital make-up of the electronic states", "method": {"name": "r²SCAN+U (U = 2.5 eV on Fe), with Löwdin's projections of the states", "program": "our DFT code", "known_error": "In our tests on eleven compounds of Cr to Ni, VASP's U, which acts on other orbitals than our DFT code's, gave the d states 1 to 9 points more of the valence edge, in one made the lowest empty state another band's, and moved the d states' centre up by up to 0.4 eV and the anion's p down by up to 0.6 in the five where those were compared, while another choice of orbitals often changes a share by 10 to 60% of itself."}, "notes": ["Our DFT code projects the states on free atoms' orbitals, made orthogonal by Löwdin's method, and our own script averages over energy, so counts and shares are approximate.", "A shell's centre is the mean energy of the middle 80% of its filled states, over all its element's atoms, and its marks are the means around their 10% and 90% points. Its count includes its share of the bonds, so a formally empty shell has one too.", "What a shell has below the lowest energy that is counted, as in the 2s bands of N, O and F, is left out, so its count can be short.", "Energies are from the valence-band top, and states are counted down to −12 eV. A shell may have gaps between its marks, so its centre is a mean and needn't be a level. Weight in a distant band can pull a mark far out, and the centre too.", "The U lowers the filled states of the shell that it acts on and raises the empty ones, so these figures depend on its size.", "The shares of the highest filled and the lowest empty state are means over any states that are degenerate with them. Those within 0.3 eV can differ, since a flatter band nearby can outweigh that state.", "The remaining notes are on the crystal's structure and ground state.", "In our tests on five chlorides and bromides, the gap in r²SCAN with a U was up to 1.5 eV too narrow. We have tested no fluoride, whose gap may be several eV too narrow.", "r²SCAN+U can choose the wrong magnetic order, or give one to a crystal that really has none."], "caution": "Some of these results are doubtful; see the notes after them.", "structure": {"cell": {"a": 9.873, "b": 10.068, "c": 5.113, "beta": 88.44}, "sites": [["Fe", "8f", 0.1138, 0.1407, 0.0307], ["Fe", "8f", 0.1283, 0.3819, 0.4437], ["O", "4e", 0, 0.255, 0.25], ["F", "4e", 0, 0.5441, 0.25], ["F", "4e", 0, 0.9651, 0.25], ["F", "8f", 0.2104, 0.2705, 0.7465], ["F", "8f", 0.2379, 0.4681, 0.1289]], "relaxed_in": "r²SCAN+U (U = 2.5 eV on Fe)", "starting_structure": "a calculated one from the Materials Project"}, "values": {"filled_shells": {"Fe 3d": {"electrons_per_atom": 6.1, "centre_eV": -3.35, "lower_mark_eV": -6.4, "upper_mark_eV": -0.4}, "O 2p": {"electrons_per_atom": 5.3, "centre_eV": -3.96, "lower_mark_eV": -6.2, "upper_mark_eV": -1.6}, "F 2p": {"electrons_per_atom": 5.7, "centre_eV": -5.42, "lower_mark_eV": -7.1, "upper_mark_eV": -3.3}}, "shares_within_0.3_eV_of_the_valence_band_top_percent": {"Fe 3d": 93, "F 2p": 4, "O 2p": 2, "the rest": 1}, "shares_within_0.3_eV_of_the_conduction_band_bottom_percent": {"Fe 3d": 17, "F 2p": 2, "O 2p": 2, "the rest": 79}, "shares_of_the_highest_filled_state_percent": {"Fe 3d": 91, "F 2p": 4, "O 2p": 4, "the rest": 1}, "shares_of_the_lowest_empty_state_percent": {"Fe 3d": 13, "O 2p": 1, "F 2p": 1, "the rest": 85}}, "ground_state": {"method": "r²SCAN+U", "program": "our DFT code", "energy_above_hull_meV_per_atom": 36, "magnetic_order": "antiferromagnetic"}, "notes_on_the_results": {"notes": ["The rest of the states lies in shells that aren't named, such as most elements' outer s, or in no orbital, as between the atoms. At the conduction-band bottom it is so large that the named shells are a poor description. Most metals' empty p shells aren't projected on, so their neighbours' counts and shares take in part of that weight.", "The remaining notes are on the crystal's structure and ground state.", "The lowest calculated mixture of competing phases rests on the fitted energy of Fe, with which that metal's compounds are usually off by 0.1 eV for each of its atoms, and seldom by over 0.3. Alloys and other metal-rich compounds of Fe are left out in r²SCAN+U, and one of them might lower the mixture.", "The electrons with a U may settle in several states, and this is the lowest that a search found in this cell."]}, "run_times": {"this_property": ["Our DFT code, r²SCAN+U single point with density of states (22 atoms, 80 k-points, 704-point k-mesh for the density of states, spin-polarised): 3.2 min on 16 vCPUs (AMD EPYC)."]}}